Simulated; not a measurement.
{"formula": "RbCdNiCl6", "space_group": "C2", "property": "relaxed structure and formation energy", "method": {"name": "r²SCAN+U+rVV10 (U = 2.4 eV on Ni)", "program": "dft", "known_error": "On oxides and halides with a U in our tests, it missed measured formation enthalpies by 0.03 eV per atom and volumes by 2% on average. Its competing phases and elements may have used any of our builds. Put on one zero, their energies agreed within 0.13 meV per atom in nine of ten, but about one magnetic run in fifty ended in another state."}, "notes": ["A learned potential took the relaxation's first steps, and DFT finished it. No distortion of lower symmetry was looked for, except any that an order of spins or orbitals brings, so the crystal may be unstable against one.", "The hull is built from a list of measured and predicted phases of these elements, in the same method. Most of those were relaxed by a learned potential and then loosely by DFT, which in a few left the potential's cell as it was.", "The energies of the metals with a U, and of O₂, F₂ and Cl₂, each have a shift that is fitted to measured formation enthalpies.", "A label such as Cl1 counts that element's sites, in the structure's order.", "The formation energy is relative to bcc Rb, hcp Cd, Ni's fitted energy and Cl₂'s fitted energy.", "Our list of phases has no other structure of this formula, so none was compared.", "Its gap is called direct or indirect in the zone of the magnetic cell, which is twice as large as the crystal's primitive cell and folds its bands.", "In our tests on five chlorides and bromides, the gap in r²SCAN with a U was up to 1.5 eV too narrow.", "r²SCAN+U+rVV10 can choose the wrong magnetic order, or give one to a crystal that really has none."], "caution": "Some of these results are doubtful; see the notes after them.", "structure": {"cell": {"a": 6.699, "b": 10.595, "c": 7.204, "beta": 93.59}, "sites": [["Rb", "2a", 0, 0, 0], ["Cd", "2b", 0, 0.6788, 0.5], ["Ni", "2b", 0, 0.3254, 0.5], ["Cl", "4c", 0.1425, 0.4767, 0.6821], ["Cl", "4c", 0.1655, 0.1806, 0.6809], ["Cl", "4c", 0.2195, 0.8161, 0.715]], "relaxed_in": "r²SCAN+U+rVV10 (U = 2.4 eV on Ni)", "before_relaxation": {"source": "a calculated one from the Alexandria database", "space_group": "C2", "cell": {"a": 6.801, "b": 10.978, "c": 7.281, "beta": 92.83}, "sites": [["Rb", "2a", 0, 0, 0], ["Cd", "2b", 0, 0.676, 0.5], ["Ni", "2b", 0, 0.3286, 0.5], ["Cl", "4c", 0.1323, 0.475, 0.6806], ["Cl", "4c", 0.1579, 0.1886, 0.6778], ["Cl", "4c", 0.2143, 0.8158, 0.7098]]}}, "values": {"formation_energy_eV_per_atom": -1.212, "energy_above_hull_meV_per_atom": 120, "band_gap_eV": 0.56, "gap_is_direct": true, "least_direct_gap_eV": 0.56, "density_g_per_cm3": 3.05, "volume_Å3_per_atom": 28.35, "magnetic_order": "antiferromagnetic", "kind_of_order_is_decided_in_this_method": false, "net_moment_μB_per_formula_unit": 0.0, "dimensions_of_bonding": 3, "is_polar": true, "nearest_neighbours_Å": {"Ni–Cl": 2.25, "Cd–Cl": 2.53, "Rb–Cl": 3.22}, "neighbours": {"Rb": "6 Cl (2 at 3.22, 2 at 3.24 and 2 at 3.25 Å) [RbCl₆ octahedron, angles 74 to 108°]", "Cd": "6 Cl (2 at 2.53 and 4 at 2.66 Å) [CdCl₆ octahedron, angles 73 to 110°]", "Ni": "6 Cl (2 at 2.25, 2 at 2.26 and 2 at 2.51 Å) [NiCl₆ octahedron, uneven bonds, angles 88 to 95°]", "Cl1": "1 Ni at 2.25 Å, 1 Cd at 2.66 Å (Ni–Cl–Cd 99°) and 1 Rb at 3.22 Å", "Cl2": "1 Ni at 2.26 Å, 1 Cd at 2.66 Å (Ni–Cl–Cd 97°) and 1 Rb at 3.24 Å", "Cl3": "1 Ni at 2.51 Å, 1 Cd at 2.53 Å (Ni–Cl–Cd 94°) and 1 Rb at 3.25 Å"}, "shortest_distances_of_other_pairs_Å": {"Cd–Ni": 3.69}, "lowest_mixture_of_other_formulas": [{"formula": "NiCl2", "space_group": "R-3m", "share_of_atoms": 0.333, "formation_energy_eV_per_atom": -1.039, "structure_is_from": "the Materials Project"}, {"formula": "RbCdCl3", "space_group": "Pnma", "share_of_atoms": 0.278, "formation_energy_eV_per_atom": -1.762, "structure_is_from": "the Materials Project"}, {"formula": "RbCl3", "space_group": "Pnma", "share_of_atoms": 0.222, "formation_energy_eV_per_atom": -1.216, "structure_is_by_analogy": true}, {"formula": "CdCl2", "space_group": "R-3m", "share_of_atoms": 0.167, "formation_energy_eV_per_atom": -1.354, "structure_is_from": "the Materials Project"}], "energy_above_that_mixture_meV_per_atom": 120}, "notes_on_the_results": {"notes": ["Through its 6 Cl, Cd shares edges with 3 Ni. Through its 6 Cl, Ni shares edges with 3 Cd. That count leaves out Rb.", "The magnetic order is undecided, since the lowest states are too close to rank with confidence.", "The gap depends on the order: in r²SCAN+U+rVV10 and on the same k-points, another state, with a net moment of 1.0 μB per formula unit, has a gap that is 0.05 eV narrower.", "Occupations of the d shells' natural orbitals, out of 1 for each spin, with U = 2.4 eV on Ni: Ni, majority 1.00 × 4, 0.76 and minority 1.00 × 3, 0.35, 0.23.", "The electrons with a U may settle in several states, and this is the lowest that a search found in this cell."]}, "run_times": {"relaxation_and_ground_state": ["The learned potential PET-OMat, first guess at the structure, which DFT may not use (9 atoms): 10 s on 4 vCPUs (AMD EPYC).", "r²SCAN+U+rVV10 single point, 10 runs: from 12 s (9 atoms, 48 k-points, light settings) to 53 s (9 atoms, 4×4×4 k-mesh, spin-polarised, light settings) on 4 vCPUs (Intel Xeon), summing to 5.8 min.", "r²SCAN+U+rVV10 single point, 9 runs (spin-polarised): from 8 s (18 atoms, 30 k-points, light settings) to 40 s (18 atoms, 96 k-points) on 16 vCPUs, summing to 3.4 min.", "r²SCAN+U+rVV10 search for the lowest filling of the orbitals, 3 runs (spin-polarised, light settings): from 33 s to 1.9 min (both of those: 9 atoms, 12 k-points) on 4 vCPUs (Intel Xeon), summing to 4.0 min.", "r²SCAN+U+rVV10 relaxation (9 atoms, 72 k-points, spin-polarised, 7 steps): 35 s on 16 vCPUs (Intel Xeon).", "r²SCAN+U+rVV10 single point with band energies, 2 runs (18 atoms, 96 k-points, spin-polarised): 53 s (bands at 31 k-points) and 76 s (bands at 87 k-points) on 16 vCPUs (Intel Xeon).", "Together these used 2.3 vCPU-hours."]}}